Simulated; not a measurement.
{"formula": "WMoSe4", "space_group": "P-6m2", "property": "point defect", "of": {"defect": "N on Se's site", "site": ["Se", "2h", "1/3", "2/3", 0.1267]}, "method": {"name": "r²SCAN+rVV10 supercell at one k-point, searched from several starting structures in PBEsol, corrected for its size, and set against HSE06's band edges", "program": "VASP 6.6.1, with our DFT code for the band edges and the permittivity, and pydefect 0.10.1 for the correction", "known_error": "Twenty-four acceptors' levels were 0.26 eV from measured ones on average, and mostly too deep; formation energies were 0.5 eV off for Schottky and Frenkel pairs, nearly all in halides, and a like calculation of neutral oxygen vacancies was 0.8 eV off."}, "notes": ["Charges from +1 to −1 were calculated, in a supercell of 54 atoms whose images lie 9.9 Å apart. There, at one mean-value k-point, away from Γ, VASP relaxed seven defect structures with PBEsol, and then, with r²SCAN+rVV10, the best at each charge that the defect held. A relaxation stops, often at its first step in the second functional, once it is predicted to gain under 4 meV more in the first or 8 meV in the second, and that gain is counted. One that runs out of steps may have up to 50 meV left. The size correction (after Kumagai and Oba) uses a static permittivity of 6.6 to 15.5 by axis. Of two sites it is on the one that is lowest at a charge of −1, by 0.12 eV in PBEsol. Its other charges were started only there, and on another site its levels may differ.", "N₂ is taken as no richer than at 1000 K and 1 bar, and all else is at 0 K.", "Only the nearest neighbours are listed, so longer bonds may be left out."], "caution": "Some of these results are doubtful; see the notes after them.", "structure": {"cell": {"a": 3.305, "c": 13.125}, "sites": [["W", "1a", 0, 0, 0], ["Mo", "1d", "1/3", "2/3", 0.5], ["Se", "2h", "1/3", "2/3", 0.1267], ["Se", "2i", "2/3", "1/3", 0.3737]], "relaxed_in": "r²SCAN+rVV10", "starting_structure": "a calculated one from the Open Quantum Materials Database"}, "values": {"host_band_gap_eV": 1.42, "stable_charges": [0, -1], "transition_levels": [{"charges": "0/-1", "above_valence_band_eV": 0.43, "below_conduction_band_eV": 0.99}], "formation_energy_with_fermi_level_at_valence_band_top_eV": {"0": 1.41, "-1": 1.84}, "formation_energy_with_fermi_level_in_mid_gap_eV": 1.13, "growth_for_these_energies": {"favours_the_defect": "most", "chemical_potentials_from_elements_at_0_K_eV": {"N": -1.03, "Se": -0.91}, "in_equilibrium_with": ["N₂ gas at 1000 K and 1 bar", "solid MoSe₂ from the Materials Project", "solid WN from OQMD"]}, "unpaired_electrons": {"0": 1, "-1": 0}}, "ground_state": {"method": "r²SCAN+rVV10", "program": "our DFT code", "energy_above_hull_meV_per_atom": 3, "magnetic_order": "none"}, "notes_on_the_results": {"notes": ["Aligned by the mean electrostatic potential, HSE06's valence-band top lies 0.20 eV below r²SCAN+rVV10's, and its conduction-band bottom 0.19 eV above r²SCAN+rVV10's, whose gap is 1.03 eV with the supercell's settings. These values leave out spin–orbit coupling, which narrows the ground state's gap by 0.07 eV. Unless it is said below, a deep level stays put while those edges move, so its depth changes by that edge's shift.", "At a charge of 0 the hole has a wide orbital made of the band's own states, so that hole's energy is counted from the valence-band top, and moves with it from r²SCAN to HSE06.", "At a charge of −1, it has 3 W at 2.02 Å, where Se had 3 W at 2.53 Å, and lies 0.7 Å off the site. At a charge of 0, with one unpaired electron and 62% of the atoms' spin on three W and one N, it has 3 W at 2.01 Å, where Se had 3 W at 2.53 Å, and lies 0.7 Å off the site.", "These energies put the crystal 3 meV per atom above its competing phases of other formulas, which is within the functional's error, so it is taken as level with them, which narrows the chemical potentials' range or fixes them.", "The following capture's numbers are only for information, and aren't settled, since a carrier has a wide orbital, which so small a cell confines. At a charge of 0 the defect can capture an electron from the conduction-band bottom, which frees 0.99 eV. The atoms then move, by 0.7 amu^½ Å in mass-weighted distance, and give 0.04 eV to phonons, so the emission peaks at 0.95 eV. They relax too little within the cell for the phonons' energy to be told from noise, but by a classical estimate the band is 0.10 eV wide at half its height at 300 K. As it came, that energy is 45 meV, for a Huang–Rhys factor of 0.8, which is only for information. The two states' parabolas cross 6.1 eV up, which is the classical barrier to capture without light. Any error in HSE06's gap passes into these energies.", "The remaining notes are on the crystal's structure and ground state.", "The crystal's relaxation began in space group Amm2 with 6 atoms in the primitive cell, and ended within 0.03 Å of the higher symmetry of space group P-6m2.", "At its size, the gap in r²SCAN+rVV10 is typically 20 to 40% too narrow, by our tests, and can be under half the real one."]}, "run_times": {"this_property": ["Our DFT code, r²SCAN single point, 2 runs (6 atoms): 6 s (96 k-points) and 13 s (363 k-points) on 4 vCPUs (AMD EPYC).", "Our DFT code, r²SCAN single point with band energies, 4 runs (6 atoms): from 12 s (96 k-points, bands at 131 k-points) to 16 s (96 k-points, bands at 56 k-points) on 4 vCPUs (AMD EPYC), summing to 55 s.", "Our DFT code, HSE06 single point with band energies (6 atoms, 128 k-points, bands at 4 k-points): 72 s on 16 vCPUs (AMD EPYC).", "Our DFT code, r²SCAN DFPT Γ-point phonons, permittivity and Born charges with their ground state (6 atoms, 200 k-points, further k-points of its own for the field's response): 44 s on 16 vCPUs (AMD EPYC).", "pydefect, finite-size charge corrections, 8 runs: 2 to 4 s each on 4 vCPUs (Intel Xeon), summing to 18 s.", "Its runs, timed or not, include those on the perfect crystal, and any on an element, but not those behind its hull of competing phases."]}}